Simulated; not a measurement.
{"formula": "Zr3Ti2Sb3", "space_group": "P6_3/mcm", "property": "magnetic ordering temperature, exchange couplings and magnons", "method": {"name": "r²SCAN linear response, with a classical Monte Carlo", "program": "The DFT code and UppASD 6.0.2"}, "notes": ["The spins are turned slightly, with all the electrons free to relax, and the energy is mapped on E = −Σ J e·e over pairs of unit vectors, so a positive J favours parallel spins.", "The response is on a k-mesh of 324 points, with 172 empty bands and a smearing of 0.1 eV.", "The Curie–Weiss temperature is much rougher than an ordering temperature, and can have the wrong sign where couplings compete.", "A coupling's neighbours are the number of such pairs that an atom of its first site has, on average.", "The values leave out spin–orbit coupling."], "caution": "Some of these results are doubtful; see the notes after them.", "values": {"neel_temperature_K": 126, "mean_field_temperature_K": 185, "curie_weiss_temperature_K": -15, "model_keeps_the_order": true, "magnon_bandwidth_meV": 172, "fastest_magnon_speed_km_per_s": 41, "slowest_magnon_speed_km_per_s": 29, "mean_spins_with_what_they_induce_μB": {"Ti": 0.79}, "chief_couplings": [{"pair": "Ti–Ti", "distance_Å": 2.79, "neighbours": 2, "spins": "opposed", "J_meV": -12.3}, {"pair": "Ti–Ti", "distance_Å": 4.79, "neighbours": 3, "spins": "parallel", "J_meV": 4.5}, {"pair": "Ti–Ti", "distance_Å": 5.59, "neighbours": 2, "spins": "parallel", "J_meV": 4.4}, {"pair": "Ti–Ti", "distance_Å": 7.36, "neighbours": 6, "spins": "parallel", "J_meV": -0.32}, {"pair": "Ti–Ti", "distance_Å": 8.29, "neighbours": 6, "spins": "parallel", "J_meV": 0.5}, {"pair": "Ti–Ti", "distance_Å": 8.75, "neighbours": 12, "spins": "opposed", "J_meV": -0.16}]}, "structure": {"cell": {"a": 8.295, "c": 5.587}, "sites": [["Zr", "6g", 0.2464, 0, 0.25], ["Ti", "4d", "1/3", "2/3", 0], ["Sb", "6g", 0.6041, 0, 0.25]], "relaxed_in": "r²SCAN", "starting_structure": "a calculated one from the Alexandria database"}, "ground_state": {"method": "r²SCAN", "program": "dft", "energy_above_hull_meV_per_atom": 35, "magnetic_order": "antiferromagnetic", "kind_of_order_is_decided_in_this_method": false}, "notes_on_the_results": {"notes": ["With all its spins parallel, the crystal lies 1.4 meV per spin above this order in r²SCAN, which is far less than in the model. So its spins don't follow the model, and none of these values can be relied on.", "In this calculation it is a metal.", "All of one atom's couplings add up to: Ti +47.9 meV. In such a sum each counts as positive where it favours this order. The model fades them out between 7 and 14 Å, and each sum is of the faded ones, though the chief couplings are given whole. In the model, parallel spins lie 26 meV per spin above this order, with the structure held.", "In the model this order is stable against every small turn, so no spiral, canting or other order lies lower.", "Moments this small change their size as they turn, which the model leaves out, so the temperatures may be wrong by a factor of two or more.", "The magnons are from linear spin-wave theory without anisotropy. The higher magnons would be broadened by the electrons' spin flips. The model holds these small moments at a fixed size, so its magnons may be far off.", "The remaining notes are on the crystal's structure and ground state.", "The magnetic order is undecided, since the lowest states are too close to rank with confidence. DFT often gives a metal weak moments that the real one lacks, so this one's may not be real."]}, "run_times": {"this_property": ["r²SCAN single point (16 atoms, 80 k-points, spin-polarised, light settings): 18 s on 4 vCPUs (Intel Xeon).", "r²SCAN single point with exchange couplings (16 atoms, 324 k-points, spin-polarised): 46 min on 16 vCPUs (AMD EPYC).", "UppASD, classical Heisenberg Monte Carlo temperature scan with the model's ground state and spin waves (4 spins and 284 couplings per cell, supercells of some thousands of spins): 20 s on 16 vCPUs (Intel Xeon).", "Together these used 12 vCPU-hours."]}}